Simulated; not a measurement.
{"formula": "SrScAu2", "space_group": "Fm-3m", "property": "relaxed structure and formation energy", "method": {"name": "r²SCAN", "program": "our DFT code", "known_error": "On alloys and other crystals with few anions or none in our tests, it missed measured formation enthalpies by 0.05 eV per atom and volumes by 1.5% on average. Its competing phases and elements may have used any of our builds. Put on one zero, their energies agreed within 0.13 meV per atom in nine of ten, but about one magnetic run in fifty ended in another state."}, "notes": ["A learned potential took the relaxation's first steps, and DFT finished it. No distortion of lower symmetry was looked for, except any that an order of spins or orbitals brings, so the crystal may be unstable against one.", "The values with spin–orbit coupling rest on a further run, with no atom moved. All the others leave it out. In our tests on six compounds, our DFT code and VASP differed by 0.01 eV per atom on average in the coupling's effect on the formation energy.", "The hull is built from a list of measured and predicted phases of these elements, in the same method. Most of those were relaxed by a learned potential and then loosely by DFT, which in a few left the potential's cell as it was.", "In our tests the cohesive energies of 22 transition metals missed by 0.4 eV per atom on average, and a compound carries its elements' errors in proportion.", "The states at the Fermi level are averaged over about 0.1 eV.", "The formation energy is relative to fcc Sr (ferromagnetic in r²SCAN, unlike the real metal; the moments lower that metal by about 8 meV per Sr atom), hcp Sc (ferromagnetic in r²SCAN, unlike the real metal; the moments lower that metal by about 40 meV per Sc atom) and fcc Au.", "Our list of phases has no other structure of this formula, so none was compared."], "caution": "Some of these results are doubtful; see the notes after them.", "structure": {"cell": {"a": 7.177}, "sites": [["Sr", "4a", 0, 0, 0], ["Sc", "4b", 0.5, 0.5, 0.5], ["Au", "8c", 0.25, 0.25, 0.25]], "relaxed_in": "r²SCAN", "before_relaxation": {"source": "a guess, made by putting other elements into a known structure and scaling its cell", "space_group": "Fm-3m", "cell": {"a": 7.205}, "sites": [["Sr", "4a", 0, 0, 0], ["Sc", "4b", 0.5, 0.5, 0.5], ["Au", "8c", 0.25, 0.25, 0.25]]}}, "values": {"formation_energy_eV_per_atom": -0.61, "energy_above_hull_meV_per_atom": 231, "cohesive_energy_eV_per_atom": 3.78, "band_gap_eV": 0.0, "states_at_fermi_level_per_eV_per_atom": 0.81, "unenhanced_sommerfeld_coefficient_mJ_per_K2_per_mol_of_atoms": 1.92, "density_g_per_cm3": 9.46, "volume_Å3_per_atom": 23.11, "magnetic_order": "none", "formation_energy_with_spin_orbit_eV_per_atom": -0.624, "band_gap_with_spin_orbit_eV": 0.0, "states_at_fermi_level_with_spin_orbit_per_eV_per_atom": 0.79, "dimensions_of_bonding": 3, "is_polar": false, "nearest_neighbours_Å": {"Sc–Au": 3.11, "Sr–Au": 3.11}, "neighbours": {"Sr": "8 Au at 3.11 Å and 6 Sc at 3.59 Å", "Sc": "8 Au at 3.11 Å and 6 Sr at 3.59 Å", "Au": "4 Sr at 3.11 Å, 4 Sc at 3.11 Å and 6 Au at 3.59 Å"}, "lowest_mixture_of_other_formulas": [{"formula": "SrAu", "space_group": "P2_1/m", "share_of_atoms": 0.5, "formation_energy_eV_per_atom": -0.822, "structure_is_from": "the Materials Project"}, {"formula": "ScAu", "space_group": "Cmcm", "share_of_atoms": 0.5, "formation_energy_eV_per_atom": -0.86, "structure_is_by_analogy": true}], "energy_above_that_mixture_meV_per_atom": 231}, "notes_on_the_results": {"notes": ["In a separate calculation of its elastic constants at 0 K, a strain lowered the structure's energy, so it came out mechanically unstable. These values are for it undistorted.", "The ScAu in the mixture lies 5 meV per atom below a measured form, which is in space group Pm-3m (COD 1510291).", "No lower state came from starting with parallel or opposed spins."]}, "run_times": {"relaxation_and_ground_state": ["The learned potential PET-MAD, first guess at the structure, which DFT may not use (4 atoms): 11 s on 4 vCPUs (AMD EPYC).", "Our DFT code, r²SCAN single point, 9 runs: from 5 s (4 atoms, 7×7×7 k-mesh, light settings) to 18 s (8 atoms, 256 k-points, spin-polarised, light settings) on 4 vCPUs (AMD EPYC), summing to 81 s.", "Our DFT code, r²SCAN relaxation, 2 runs (4 atoms, 4 steps): 9 s (432 k-points) and 14 s (13×13×13 k-mesh) on 4 vCPUs (AMD EPYC).", "Our DFT code, r²SCAN single point with band energies (4 atoms, 8×8×8 k-mesh, bands at 96 k-points): 11 s on 4 vCPUs (AMD EPYC).", "Our DFT code, r²SCAN single point with density of states (4 atoms, 12×12×12 k-mesh): 14 s on 4 vCPUs (AMD EPYC).", "Our DFT code, r²SCAN+SOC single point with density of states (4 atoms, 12×12×12 k-mesh): 9 s on 16 vCPUs (AMD EPYC).", "Together these used 12 vCPU-minutes."]}}